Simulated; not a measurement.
{"step": "Si–H + HF → Si–F + H₂", "site": "a dangling bond on Si, backed by two Si and one Ge", "place": "0.4 Å into the Si₀.₇₅Ge₀.₂₅ from interface 1, the upper (001) face of Si₀.₇₅Ge₀.₂₅ under SiO₂", "stack": "HfO₂/SiO₂ on Si₀.₇₅Ge₀.₂₅(001)", "series": ["a molecule that takes the H off one passivated site (at H104, a dangling bond on Si, backed by two Si and one Ge) in a stack of HfO₂/SiO₂ on Si₀.₇₅Ge₀.₂₅(001), by the molecule", "the step X–H + HF → X–F + H₂ (X is the site's own atom), at the dangling bonds in a stack of HfO₂/SiO₂ on Si₀.₇₅Ge₀.₂₅(001)"], "model": "The clean cell has 289 atoms and is 10.9 × 10.9 Å in the plane. It repeats 16 Å of Si₀.₇₅Ge₀.₂₅, 6 Å of amorphous SiO₂, 10 Å of amorphous HfO₂ and 6 Å of amorphous SiO₂, with no vacuum. The cell is a periodic stack of 16 Å of Si₀.₇₅Ge₀.₂₅(001), at Si's r²SCAN lattice in the plane, and 10 Å of amorphous HfO₂, of about 9.5 g/cm³, with 6 Å of amorphous SiO₂ between them on each side. The alloy is ordered, and its outermost plane on each face is all Si. The channel's two faces have 24 Si–O and 4 Si–H bonds, and 2 Si–Si between their own atoms. The film has just enough oxygen to close every shell. The learned potentials NEP89 and PET-MAD melted the film and cooled it over about 160 ps, with restraints that kept the faces' chosen bonds, the layers and a small dipole, and kept it from crystallising. It was chosen from several such quenches for a clean gap and a weak field in the channel, in r²SCAN, as HfO₂/SiO₂ on Si(001), whose elements were then changed. r²SCAN made and undid 12 defects in it, to let it settle, and relaxed its atoms and its period. A real interface has many local structures, and this is only one model.", "method": "Plane-wave PAW DFT in our DFT code, with waves that fade out about a cutoff of 510 eV and end at 561, the one k-point (¼, ¼, ¼) and 0.01 eV of Gaussian smearing. A model of springs sketched routes for this step, with its possible partners and the sides from which they meet. PET-MAD and another learned potential followed those, and proposed 5 routes. The meta-GGA r²SCAN took a single point at each one's top, and relaxed the ends of the lowest 4, with all atoms free in a fixed lattice. It ran a climbing-image nudged elastic band of five inner images on 2 of them, and the one with about the lowest top is given, with a preference for the named bonds and for low ends. The screened hybrid HSE06 then relaxed that route's ends and band again. The values in the double range-separated hybrid HISS are single points on HSE06's structures. The values in r²SCAN+rVV10 and the GGA RPBE are single points on r²SCAN's structures. The periodic images of each stage's fitted dipole are removed by this study's own model of layered dielectrics. Every functional's start, top and end were solved with a search for lower electronic states. This is one step at one site of one model, and another mechanism can be lower. The energies have no vibrations, tunnelling or temperature.", "known_errors": "Against 10 measured activation energies of H₂'s reaction with dangling bonds and of the H's loss, with zero-point terms, HSE06 was 0.35 eV off on average (16% of their size). That missed our marks, but beat predicting no change between like cases. The others' mean misses were: HISS 0.36 eV (17%), r²SCAN 0.39 eV (18%). At the Si and Ge of a channel, its barriers counted from H₂ in the gas were on average 0.33 eV too low (21%), and its energies to free an H atom 0.48 eV too high (18%). Some of the measured barriers count from H₂ dissolved in the oxide, which could move that first error by 0.1 eV (6%) either way. Those are all in Si, SiGe, SiC or SiO₂, and no other material's, passivant's or step's energy was checked. In 162 cases drawn at random, a wider search from another seed found a top over 0.1 eV lower in r²SCAN for 11, by up to 1.05 eV (65% of its barrier). In 124 cases, VASP's r²SCAN barrier on the same structures differed by 0.01 eV on average (0.9%). A site alone was relaxed once from the clean stack's structure, with no search for lower forms. ", "notes": ["In HSE06 the molecule starts bonded to Hf140, 0.84 eV under the separated parts, so the barrier from the start includes freeing it from there."], "conventions": "The reaction energy is the end's less the start's. Each is this route's own local minimum, with the reactants or the products side by side, and their lowest form can lie well under it. Atoms keep their numbers in the clean stack, but for added ones and the site's own H, which follow those, and z runs across the layers. Each near atom is given in one periodic image, so a bond may cross the cell's edge. An IAO charge is an atom's charge in our DFT code's intrinsic atomic orbitals.", "bonds_in_HSE06": {"broken": ["Si93–H290", "Hf140–F291", "F291–H292"], "formed": ["Si93–F291", "Hf140–H290", "H290–H292"]}, "barrier_eV": {"HSE06": 2.33, "HISS": 2.48, "r²SCAN": 2.22, "r²SCAN+rVV10": 2.22, "RPBE": 2.18}, "reverse_barrier_eV": {"HSE06": 2.51, "HISS": 2.68, "r²SCAN": 2.48, "r²SCAN+rVV10": 2.46, "RPBE": 2.42}, "reaction_energy_eV": {"HSE06": -0.19, "HISS": -0.2, "r²SCAN": -0.26, "r²SCAN+rVV10": -0.25, "RPBE": -0.23}, "eV over the neutral passivated site alone and HF in the gas": {"start": {"HSE06": -0.84, "HISS": -0.9, "r²SCAN": -1.0, "r²SCAN+rVV10": -1.14, "RPBE": -0.6}, "top": {"HSE06": 1.49, "HISS": 1.58, "r²SCAN": 1.22, "r²SCAN+rVV10": 1.07, "RPBE": 1.58}, "end": {"HSE06": -1.03, "HISS": -1.1, "r²SCAN": -1.26, "r²SCAN+rVV10": -1.39, "RPBE": -0.84}}, "eV over the neutral passivated site alone and H₂ in the gas": {"start": {"HSE06": -0.03, "HISS": -0.05, "r²SCAN": 0.0, "r²SCAN+rVV10": -0.12, "RPBE": 0.22}, "top": {"HSE06": 2.3, "HISS": 2.43, "r²SCAN": 2.21, "r²SCAN+rVV10": 2.1, "RPBE": 2.4}, "end": {"HSE06": -0.22, "HISS": -0.26, "r²SCAN": -0.27, "r²SCAN+rVV10": -0.36, "RPBE": -0.01}}, "reaction_energy_between_the_separated_parts_eV": {"HSE06": -0.81, "HISS": -0.85, "r²SCAN": -0.99, "r²SCAN+rVV10": -1.03, "RPBE": -0.82}, "agreement_of_the_functionals": {"spread_of_the_barrier": "0.30 eV, or 13% of HSE06's barrier", "all_give_the_reaction_energy_one_sign": true}, "paths": {"HSE06": {"distance_along_it_angstrom": [0.0, 2.38, 6.3, 9.12, 12.38, 14.84, 18.29], "uncorrected_energy_eV": [0.0, 0.08, 0.97, 2.32, 0.18, 0.19, -0.19], "lengths_angstrom": {"Si93–H290": [1.49, 1.49, 1.48, 1.69, 3.63, 3.24, 4.3], "Si93–F291": [4.54, 4.22, 3.53, 2.01, 1.61, 1.61, 1.61], "Hf140–H290": [4.96, 5.12, 5.14, 5.22, 4.78, 3.67, 2.36], "Hf140–F291": [2.31, 2.28, 4.2, 5.39, 5.11, 5.2, 5.0], "H290–H292": [3.47, 2.79, 2.42, 0.96, 0.74, 0.74, 0.76], "F291–H292": [0.98, 1.0, 0.93, 1.22, 2.31, 2.73, 3.97]}}, "r²SCAN": {"distance_along_it_angstrom": [0.0, 2.49, 7.18, 10.58, 11.58, 15.69, 17.85], "uncorrected_energy_eV": [0.0, 0.06, 2.21, 0.11, 0.11, -0.08, -0.27], "lengths_angstrom": {"Si93–H290": [1.49, 1.5, 1.69, 3.35, 3.61, 3.72, 4.33], "Si93–F291": [4.53, 4.37, 2.04, 1.61, 1.61, 1.61, 1.61], "Hf140–H290": [4.95, 5.09, 5.19, 4.91, 4.38, 3.47, 2.35], "Hf140–F291": [2.3, 2.22, 5.44, 5.12, 5.14, 5.06, 5.0], "H290–H292": [3.47, 2.83, 0.96, 0.74, 0.74, 0.75, 0.76], "F291–H292": [0.98, 0.99, 1.23, 2.71, 2.4, 2.65, 4.03]}}}, "hydrogen's_vibrations_in_r²SCAN": {"moving_atoms_with_all_others_held": ["H290", "H292"], "harmonic_modes_per_cm": {"start": [587, 600, 773, 943, 2124, 2740], "top": ["914i", 233, 1025, 1059, 1665, 2065], "end": [169, 242, 337, 529, 901, 4207]}, "zero_point_energy_to_add_eV": {"barrier": {"H": -0.107, "D": -0.075}, "reverse_barrier": {"H": -0.021, "D": -0.015}, "reaction_energy": {"H": -0.086, "D": -0.061}}}, "rates": {"about": "Estimates as (kT/h) exp(−barrier/kT), with any zero-point term above, and with no entropy or tunnelling. They are for atoms that already lie as at that end, so the supply of a reactant isn't in them. A barrier under 0.15 eV has none, nor has a path with no top between its ends, or an end that is held or that lies over a dip. The isotope ratio is from the harmonic partition functions of the modes above. An error of 0.1 eV is a factor of 18 at 125 °C, and of 6 at 400 °C.", "forward at 125 °C": {"log10_per_second": {"HSE06": -15.2, "HISS": -17.1, "r²SCAN": -13.8, "r²SCAN+rVV10": -13.8, "RPBE": -13.3}, "spread_in_decades": 3.8, "rate_over_that_with_D_for_every_moving_H": 2.6}, "forward at 400 °C": {"log10_per_second": {"HSE06": -3.5, "HISS": -4.6, "r²SCAN": -2.7, "r²SCAN+rVV10": -2.7, "RPBE": -2.4}, "spread_in_decades": 2.2, "rate_over_that_with_D_for_every_moving_H": 1.9}, "reverse at 125 °C": {"log10_per_second": {"HSE06": -18.6, "HISS": -20.7, "r²SCAN": -18.2, "r²SCAN+rVV10": -18.0, "RPBE": -17.4}, "spread_in_decades": 3.3, "rate_over_that_with_D_for_every_moving_H": 2.1}, "reverse at 400 °C": {"log10_per_second": {"HSE06": -5.5, "HISS": -6.8, "r²SCAN": -5.3, "r²SCAN+rVV10": -5.1, "RPBE": -4.8}, "spread_in_decades": 2.0, "rate_over_that_with_D_for_every_moving_H": 2.0}}, "electrons_in_HSE06": {"gap of Si₀.₇₅Ge₀.₂₅, eV": 0.91, "start": {"iao_charges": {"H290": -0.06, "F291": -0.45, "H292": 0.48, "Si93": 0.09}}, "top": {"iao_charges": {"H290": -0.1, "F291": -0.55, "H292": 0.3, "Si93": 0.39}}, "end": {"iao_charges": {"H290": 0.06, "F291": -0.54, "H292": 0.04, "Si93": 0.64}}}, "ends_in_HSE06": {"start": [{"atom": "H290", "bonds_angstrom": {"Si93": 1.491}}, {"atom": "F291", "bonds_angstrom": {"H292": 0.977, "Hf140": 2.314}, "bond_angles_degrees": [135.3]}, {"atom": "H292", "bonds_angstrom": {"F291": 0.977}}, {"atom": "Si93", "bonds_angstrom": {"H290": 1.491, "Si82": 2.363, "Ge87": 2.412, "Si92": 2.434}, "bond_angles_degrees": [105.8, 108.1, 109.1, 109.7, 111.2, 112.7]}], "end": [{"atom": "H290", "bonds_angstrom": {"H292": 0.759, "Hf140": 2.362}, "bond_angles_degrees": [82.8]}, {"atom": "F291", "bonds_angstrom": {"Si93": 1.612}}, {"atom": "H292", "bonds_angstrom": {"H290": 0.759}}, {"atom": "Si93", "bonds_angstrom": {"F291": 1.612, "Si82": 2.364, "Ge87": 2.41, "Si92": 2.444}, "bond_angles_degrees": [106.2, 107.1, 108.5, 111.2, 111.2, 112.4]}]}, "near_atoms_in_HSE06_angstrom": {"start": {"H292": [-1.75, -1.7, 2.27], "H290": [0.05, -0.23, -0.29], "F291": [-0.95, -2.22, 2.48], "Si93": [-0.18, -0.65, -1.7], "O289": [2.23, 1.4, 2.05], "Si82": [-0.95, 1.16, -3.02], "O201": [1.42, -0.92, 3.02], "Si92": [-1.96, -2.3, -1.76], "O105": [2.95, 2.02, -0.43], "O120": [-2.59, 1.7, 1.62], "Ge87": [1.8, -1.55, -2.75], "O103": [-2.73, -2.44, -0.27], "O214": [-3.08, -0.89, 1.8], "Si254": [-3.14, 0.57, 2.61], "Si275": [-3.9, -1.71, 0.6], "Si160": [0.06, 4.47, 1.16], "O241": [-2.29, 0.4, 3.95], "Hf140": [0.58, -2.24, 4.21], "Ge74": [-2.29, -0.07, -4.57], "O106": [-0.15, 5.25, -0.23], "Ge79": [0.45, -2.87, -4.35], "O286": [0.11, -0.81, 5.59], "O205": [-4.88, -2.77, 1.31], "O173": [-1.14, -2.84, 5.13], "O169": [0.68, 5.37, 2.34], "Si282": [1.05, 5.01, 3.88], "O139": [0.98, -4.41, 4.57], "Si135": [-2.31, -3.89, 5.5], "O143": [-2.07, -5.3, 4.76]}, "top, those over 0.1 Å from the start": {"H292": [0.0, 0.0, 0.0], "H290": [0.83, -0.25, -0.42], "F291": [-1.21, 0.06, -0.08], "O289": [2.2, 1.29, 2.03], "O201": [1.36, -1.0, 3.06], "O120": [-2.65, 1.75, 1.72], "O214": [-3.33, -0.82, 1.77], "Si254": [-3.24, 0.56, 2.61], "O241": [-2.38, 0.38, 3.96], "Hf140": [0.7, -2.29, 4.38], "O173": [-1.14, -2.85, 4.97], "O139": [1.08, -4.42, 4.59]}, "end, those over 0.1 Å from the start": {"H292": [-0.32, -3.23, 2.39], "H290": [-0.16, -2.53, 2.14], "F291": [0.0, -0.23, -0.2], "O214": [-3.31, -0.79, 1.74], "Hf140": [0.7, -2.27, 4.32], "O173": [-1.12, -2.83, 5.03]}}, "other_routes_in_r²SCAN": ["Its top lies 0.08 eV under the given one's, and in it O201–H292 also breaks and F291–H292 doesn't change as named."], "run_times": ["r²SCAN relaxation in our DFT code (289 atoms): 197 s on 16 vCPUs (AMD EPYC).", "r²SCAN single point with a search for lower states in our DFT code, 4 runs (289 to 291 atoms): 242 to 382 s each on 32 vCPUs (AMD EPYC, Intel Xeon).", "sketches of the reaction's routes from a model of springs: 4 s on 2 vCPUs (AMD EPYC).", "searches for saddles and their ends with a learned potential, and not DFT (291 atoms): 85 s on one shared H100.", "r²SCAN single point in our DFT code, 5 runs (291 atoms): 113 to 394 s each on 16 vCPUs (AMD EPYC, Intel Xeon).", "r²SCAN relaxation of a reaction's end in our DFT code, 10 runs (291 atoms): 306 to 1,027 s each on 16 vCPUs (AMD EPYC, Intel Xeon).", "search of the reaction's routes with the learned potential PET-MAD (291 atoms): 370 s on 16 vCPUs (Intel Xeon).", "r²SCAN elastic band in our DFT code, 2 runs (291 atoms): 1,443 to 2,099 s each on 32 vCPUs (AMD EPYC, Intel Xeon).", "r²SCAN relaxation of a reaction's end in our DFT code (289 atoms): 16 s on one H100.", "r²SCAN single point with a search for lower states in our DFT code (289 atoms): 22 s on one H100.", "HSE06 relaxation in our DFT code (289 atoms): 642 s on 32 vCPUs (AMD EPYC).", "HSE06 single point with a search for lower states in our DFT code (289 atoms): 87 s on one H200.", "HSE06 relaxation of a reaction's end in our DFT code, 2 runs (291 atoms): 428 to 435 s each on 32 vCPUs (AMD EPYC).", "HSE06 elastic band in our DFT code (291 atoms): 305 s on one H100.", "HSE06 single point with a search for lower states in our DFT code, 4 runs (289 to 291 atoms): 81 to 94 s each on one H100.", "HSE06 relaxation of a reaction's end in our DFT code (289 atoms): 26 s on one H100.", "HISS single point with a search for lower states in our DFT code, 5 runs (289 to 291 atoms): 100 to 117 s each on one H100.", "RPBE single point with a search for lower states in our DFT code, 4 runs (289 to 291 atoms): 91 to 194 s each on 32 vCPUs (AMD EPYC, Intel Xeon).", "RPBE single point with a search for lower states in our DFT code (289 atoms): 14 s on one H100.", "r²SCAN+rVV10 single point with a search for lower states in our DFT code, 4 runs (289 to 291 atoms): 119 to 531 s each on 32 vCPUs (AMD EPYC, Intel Xeon).", "r²SCAN+rVV10 single point with a search for lower states in our DFT code (289 atoms): 21 s on one H100.", "r²SCAN displacements of hydrogen in our DFT code, 3 runs (291 atoms): 773 to 2,297 s each on 16 vCPUs (AMD EPYC, Intel Xeon)."]}